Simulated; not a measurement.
{"property": "migration barrier of a dopant or an impurity", "host": "SiC", "host_structure": "4H", "guest": "Sn", "defect": "interstitial Sn", "charge": 0, "unpaired_electrons": 0, "choice_of_charge": "A rough first look in r²SCAN tried the charges +4, +2 and 0. This one was taken as the lowest of those over part of the gap. It needn't be the stable one at a given Fermi level.", "definition": "The highest point of the lowest path that was found on which the guest can travel without end in at least one direction, counted from the defect's lowest form (a form is a relaxed local minimum), at a fixed charge and spin. As for diffusion in equilibrium, the path needn't pass through that form, though a guest that starts there has to get out of it first. The guest may take a host atom's site while that atom stays beside it (within 3.3 Å for the lowest form, unless the path has a lower one, and about 4.7 Å on the way, or 0.3 Å more in the larger cell). It leaves out the energy to form the defect, and any trapping at others.", "method": "Plane-wave PAW DFT in our DFT code, on the host's r²SCAN lattice, with the supercell fixed and all atoms free. Forms were relaxed from many starts and joined by climbing-image elastic bands, in r²SCAN at 420 eV, in 96 sites with one mean-value k-point. The search then went on from its low forms and hops in 400 sites with one mean-value k-point. In all it took 224 relaxations and 235 bands in r²SCAN. r²SCAN's barrier is from single points on the deciding structures, at 520 eV with 2×2×2 k-points. HSE06's adds to each of those the change from r²SCAN to HSE06 in the 96-site cell, where both relaxed the forms and the bands. HSE06 had no search of its own. The barrier has no spin polarisation. Single points at 420 eV, with the searches' k-points, then tested the lowest form and the highest saddle against r²SCAN's triplet and, if that lay under 2.5 eV above, against a start with opposite spins. Warnings about magnetism can come from those. There is no zero-point, thermal, spin–orbit or added dispersion term.", "known_errors": "Against measured barriers of interstitials, r²SCAN missed 13 in covalent semiconductors, mostly silicon, by 0.11 eV on average (at worst 0.75 too low); 5 of H, Li and He in TiO₂, SnO₂ and In₂O₃ by 0.42 eV on average (at worst 1.15 too low); and 10 loosely measured ones, most in nitrides, by 0.43 eV on average (at worst 1.15 too low). HSE06 did about as well. None was of a halogen or in HfO₂, ZrO₂ or Al₂O₃, and a measured barrier can include trapping or be along a harder direction. The search can miss a lower form or path. A second one, with other random starts and twice the effort, moved 3 of 97 barriers by over 0.1 eV. VASP, on the same structures, came within 0.02 eV of 18 r²SCAN barriers of closed-shell defects in hosts with a gap, on average, and 0.11 at worst.", "doubts": ["Some of these results are doubtful; see the notes after them."], "migration_barrier_eV": {"r2SCAN": 2.79, "HSE06": 2.69}, "r2SCAN_barrier_is_for_travel": "within the (0 0 1) plane", "directions": {"about": "These are r²SCAN's as relaxed, and those by extent count from form A. Directions and planes are in the conventional cell, and stand for their equivalents, which together may span more dimensions than one path does. All but the lowest had a lighter search, and so are upper bounds.", "r2SCAN_barriers_by_extent_of_travel_eV": {"within the (0 0 1) plane": 2.83, "in all three dimensions": 3.07}, "if_it_never_rests_on_a_host_site": {"r2SCAN_barrier_eV": 2.17, "from_a_form_whose_r2SCAN_energy_is_eV": 0.89, "which_is": "Sn 0.6 Å from a site of Si, with a displaced Si atom 2.5 Å from it. Nearest to the guest are 3 C at 2.04 to 2.22 Å and 1 Si at 2.54 Å."}}, "path": {"about": "Structures and energies here are r²SCAN's as relaxed, before the final single points, and energies count from form A. A letter stands for all of a form's copies by symmetry, and a hop may be taken either way. Up to five of the lowest forms are listed, with those on the path. Other atoms than those named may lie well off their sites.", "forms": {"A": {"r2SCAN_energy_eV": 0.0, "is": "Sn on a site of Si, with a displaced Si atom 3.4 Å from it. Nearest to the guest are 4 C at 2.08 to 2.10 Å."}, "B": {"r2SCAN_energy_eV": 0.15, "is": "Sn on a site of Si, with a displaced Si atom 2.6 Å from it. Nearest to the guest are 4 C at 2.10 to 2.18 Å and 1 Si at 2.56 Å."}, "C": {"r2SCAN_energy_eV": 0.18, "is": "Sn on a site of Si, with a displaced Si atom 3.1 Å from it. Nearest to the guest are 4 C at 2.06 to 2.09 Å."}, "D": {"r2SCAN_energy_eV": 0.23, "is": "Sn on a site of Si, with a displaced Si atom 2.5 Å from it. Nearest to the guest are 4 C at 2.07 to 2.17 Å and 1 Si at 2.50 Å."}, "E": {"r2SCAN_energy_eV": 0.26, "is": "Sn on a site of Si, with a displaced Si atom 2.6 Å from it. Nearest to the guest are 4 C at 2.09 to 2.18 Å and 1 Si at 2.61 Å."}, "F": {"r2SCAN_energy_eV": 0.28, "is": "Sn on a site of Si, with a displaced Si atom 2.6 Å from it. Nearest to the guest are 4 C at 2.05 to 2.19 Å."}, "G": {"r2SCAN_energy_eV": 0.89, "is": "Sn 0.6 Å from a site of Si, with a displaced Si atom 2.5 Å from it. Nearest to the guest are 3 C at 2.04 to 2.22 Å and 1 Si at 2.54 Å."}, "H": {"r2SCAN_energy_eV": 1.9, "is": "Sn 0.6 Å from a site of C, with a displaced C atom 2.0 Å from it. Nearest to the guest are 1 C at 1.96 Å and 2 Si at 2.26 to 2.28 Å."}, "I": {"r2SCAN_energy_eV": 1.98, "is": "Sn between the sites, with a displaced C atom 1.9 Å from it. Nearest to the guest are 1 C at 1.95 Å, 2 Si at 2.32 to 2.37 Å and 2 C at 2.34 Å."}}, "hops": [{"hop": 1, "between": ["B", "A"], "largest_moves": "Si by 1.3 Å", "r2SCAN_energies_along_it_eV": [0.21, 1.11, 0.75, 0.26, 0.0]}, {"hop": 2, "between": ["B", "E"], "largest_moves": "C by 0.8 Å", "r2SCAN_energies_along_it_eV": [0.15, 0.46, 0.56, 1.07, 0.26]}, {"hop": 3, "between": ["E", "I"], "largest_moves": "Si by 1.4 Å, Sn by 1.2 Å and C by 1.1 Å", "r2SCAN_energies_along_it_eV": [0.26, 0.78, 1.29, 1.58, 1.81, 2.25, 2.56, 1.98]}, {"hop": 4, "between": ["I", "H"], "largest_moves": "Si by 0.6 Å and Sn by 0.6 Å", "r2SCAN_energies_along_it_eV": [1.98, 2.05, 2.0, 1.93, 1.89]}, {"hop": 5, "between": ["G", "H"], "largest_moves": "Si by 1.7 Å, Sn by 1.2 Å and C by 1.1 Å", "r2SCAN_energies_along_it_eV": [0.87, 0.83, 2.16, 2.83, 2.54, 1.9], "is_the_highest": true}, {"hop": 6, "between": ["G", "G"], "largest_moves": "Sn by 0.8 Å", "r2SCAN_energies_along_it_eV": [0.88, 0.93, 1.05, 0.94, 0.88]}], "a_sequence_of_hops_that_repeats": [1, 1, 2, 3, 4, 5, 6, 5, 4, 3, 2], "at_the_highest_saddle": "Nearest to the guest are 1 C at 2.03 Å, 2 Si at 2.21 to 2.40 Å, 1 C at 2.32 Å and 1 C at 2.52 Å."}, "r2SCAN_as_relaxed_by_sites_in_the_supercell_eV": {"96": 2.61, "400": 2.83, "96, for the larger cell's form and saddle": 2.28}, "structures": {"about": "The cells are the host's r²SCAN ones. The atoms are those within 4.5 Å of the guest, in Å from it, as r²SCAN relaxed them. The saddle needn't lie beside the lowest form.", "space_group": "P6_3mc (186)", "conventional_cell_ang": [[3.078, 0.0, 0.0], [-1.539, 2.665, 0.0], [0.0, 0.0, 10.077]], "supercell_ang": [[15.388, 0.0, 0.0], [-7.694, 13.326, 0.0], [0.0, 0.0, 20.153]], "lowest_form": ["Sn 0.00 0.00 0.00", "C 0.00 -1.97 -0.66", "C 1.71 0.99 -0.68", "C -1.71 0.99 -0.68", "C 0.00 0.03 2.10", "Si 0.00 -1.81 -2.53", "Si 1.57 0.92 -2.54", "Si -1.57 0.92 -2.54", "Si -1.58 2.70 0.02", "Si 1.58 2.70 0.01", "Si -1.59 -2.71 -0.02", "Si 1.59 -2.71 -0.02", "Si -3.15 0.03 -0.01", "Si 3.15 0.03 -0.01", "Si -1.62 0.89 2.62", "Si 1.62 0.90 2.62", "Si 1.06 -1.44 2.84", "Si -1.05 -1.44 2.84", "C -1.54 -0.88 -3.13", "C 1.54 -0.88 -3.13", "C 0.00 1.78 -3.13", "C 0.00 3.55 -0.61", "C -3.10 -1.76 -0.63", "C 3.10 -1.76 -0.63", "C -1.55 2.66 1.91", "C 1.55 2.66 1.91", "C -3.16 0.03 1.88", "C 3.16 0.03 1.88", "C -1.76 -2.74 1.84", "C 1.76 -2.74 1.84", "Si 0.00 3.56 -2.50", "Si 0.00 3.54 2.54", "Si -3.09 -1.76 -2.52", "Si 3.09 -1.76 -2.52"], "highest_saddle": ["Sn 0.00 0.00 0.00", "C -0.58 -0.20 1.94", "Si -0.89 -0.15 -2.01", "C 1.16 -1.21 -1.61", "Si 1.10 0.79 1.98", "C -0.66 1.75 -1.69", "Si 2.54 -0.17 -0.81", "Si 0.96 2.40 -0.78", "C 2.56 -0.19 1.15", "Si -0.59 -2.04 1.89", "Si -2.17 0.72 1.85", "C 0.98 2.52 1.16", "C -2.37 -1.18 -1.70", "Si 0.98 -2.89 -0.84", "C 0.96 -2.82 1.08", "C 2.53 1.59 -1.46", "C -2.09 2.45 1.07", "Si -2.15 2.49 -0.85", "Si 2.52 -1.96 1.75", "Si -2.13 -2.85 -0.85", "C -2.11 -2.82 1.07", "Si 1.06 -1.15 -3.41", "C -3.63 -0.19 1.06", "Si -3.70 -0.19 -0.85", "Si -0.56 3.37 1.74", "Si -0.60 1.78 -3.50", "C -0.63 -0.20 -3.92", "C 1.06 0.76 3.81", "C -0.59 -3.73 -1.46", "Si -0.57 -0.19 4.15", "C -3.68 1.59 -1.47", "C -0.57 -2.07 3.75", "C -2.19 0.75 3.73", "Si -2.37 -1.21 -3.52", "C 4.08 -1.07 -1.43", "Si 2.50 1.59 -3.35", "Si -3.65 -1.96 1.72", "Si 4.08 0.70 1.74"]}, "notes_on_the_results": {"doubts": ["r²SCAN's barrier changed by +0.55 eV from the smaller supercell to the larger, so it may not be converged in the cell's size."]}, "warnings_in_any_run_including_those_set_aside": {"cutoff_below_recommended": "The cutoff of 420 eV is below the recommended 500 eV.", "neb_end_point": "The first end point is at least 0.059 eV higher than another geometry on the same side of the energy maximum, so the barrier from this end point is underestimated.", "barrier_in_doubt": "The path is highest at an end point, so it has no barrier, to the accuracy of force_tolerance.", "lost_moment": "An atom or the cell lost its initial magnetic moment."}, "run_times": ["a first look at one charge, with several r²SCAN relaxations side by side, in our DFT code (97 atoms): 154 s on 16 vCPUs (AMD EPYC).", "a stretch of the search, which is many r²SCAN relaxations and elastic bands, in our DFT code, 9 runs (97 to 401 atoms): 2,754 to 7,697 s each on 16 vCPUs (AMD EPYC).", "r²SCAN single point, in our DFT code, 2 runs (97 atoms): 17 s each on 16 vCPUs (AMD EPYC).", "r²SCAN single point, at the higher cutoff and on the finer mesh, in our DFT code, 4 runs (401 atoms): 310 to 368 s each on 16 vCPUs (AMD EPYC).", "relaxations in r²SCAN and then in HSE06, in our DFT code, 3 runs (97 atoms): 54 to 57 s each on 16 vCPUs (AMD EPYC).", "elastic bands in r²SCAN and then in HSE06, with their ends' relaxations, in our DFT code (97 atoms): 560 s on 16 vCPUs (AMD EPYC).", "HSE06 single point, in our DFT code (97 atoms): 43 s on 16 vCPUs (AMD EPYC).", "r²SCAN single points that test a closed shell against spin-polarised states, in our DFT code (401 atoms): 839 s on 16 vCPUs (AMD EPYC).", "r²SCAN and HSE06 single points that test a closed shell against spin-polarised states, in our DFT code, 2 runs (97 atoms): 186 to 240 s each on 16 vCPUs (AMD EPYC)."]}